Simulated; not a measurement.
{"formula": "La2Mn3Sb3O14", "space_group": "C2/m", "property": "Mössbauer parameters", "of": {"nucleus": "121Sb"}, "method": {"name": "r²SCAN", "program": "dft", "known_error": "In our tests its isomer shifts missed 16 measured ones by 0.5 mm/s on average, and its quadrupole couplings missed 83 measured ones of various elements, three of them Sb's, by 10% in the median."}, "notes": ["The parameters are for atoms at rest. Velocities are for the γ ray of 37.13 keV. They are calculated without the U, on the structure and in the magnetic order that r²SCAN+U gave. The coupling is eQVzz, for the ground level's tabulated quadrupole moment Q of −543 mb (Stone, IAEA, INDC(NDS)-0833, 2021). A site's number counts its element's sites in the structure's order.", "The hyperfine field rests on the calculated magnetic order, leaves out its orbital and dipolar parts, and isn't given as a value. At Sb in Pd₂MnSb it was 15% too large (Phys. Rev. C 13, OSTI 7362589).", "The isomer shift is against InSb, from the density at the nucleus by a straight line that is fitted to the measured shifts of 16 sites. In our tests that line put InSb itself at +0.47 mm/s, and not at zero. How well it ranks similar crystals hasn't been tested.", "Spin–orbit coupling is left out, which can move the gradients at and beside Sb. In our tests it moved some heavy elements' by next to nothing, and Bi's in Bi₂Se₃ by over half.", "The gradients are those of the magnetic state, whose order, uneven filling of the orbitals or slight distortion can give a site a gradient or an asymmetry that the structure's symmetry forbids.", "The remaining notes are on the crystal's structure and ground state.", "In our tests on oxides of divalent Mn or Ni, the gap in r²SCAN with a U was mostly too narrow, by up to 1.8 eV.", "r²SCAN+U can choose the wrong magnetic order, or give one to a crystal that really has none."], "caution": "The crystal's structure or ground state is in some doubt; see the notes after the results.", "values": {"sites": {"Sb1": {"isomer_shift_mm_per_s": 8.16, "quadrupole_coupling_mm_per_s": 4.58, "Vzz_1e21_V_per_m2": -10.4, "asymmetry": 0.28, "Vzz_axis": "towards a neighbouring O", "contact_hyperfine_field_T": null}, "Sb2": {"isomer_shift_mm_per_s": 7.88, "quadrupole_coupling_mm_per_s": 8.18, "Vzz_1e21_V_per_m2": -18.7, "asymmetry": 0.22, "Vzz_axis": "towards a neighbouring O", "contact_hyperfine_field_T": null}}, "mean_isomer_shift_mm_per_s": 7.98}, "structure": {"cell": {"a": 12.683, "b": 7.364, "c": 7.272, "beta": 124.67}, "sites": [["La", "2a", 0, 0, 0], ["La", "2c", 0, 0, 0.5], ["Mn", "2b", 0, 0.5, 0], ["Mn", "4f", 0.25, 0.25, 0.5], ["Sb", "2d", 0, 0.5, 0.5], ["Sb", "4e", 0.25, 0.25, 0], ["O", "4i", 0.1452, 0, 0.398], ["O", "4i", 0.1749, 0, 0.9169], ["O", "4i", 0.4321, 0, 0.6849], ["O", "8j", 0.1241, 0.3005, 0.6731], ["O", "8j", 0.1287, 0.2908, 0.076]], "relaxed_in": "r²SCAN+U (U = 1.7 eV on Mn)", "starting_structure": "a calculated one from the Materials Project"}, "ground_state": {"method": "r²SCAN+U", "program": "dft", "energy_above_hull_meV_per_atom": 46, "magnetic_order": "ferrimagnetic", "kind_of_order_is_decided_in_this_method": false}, "notes_on_the_results": {"notes": ["At Sb1 the calculation gives a contact hyperfine field of +16.9 T, counted as positive along the crystal's net spin moment.", "At Sb2 the calculation gives a contact hyperfine field of +23.2 to +24.2 T, counted as positive along the crystal's net spin moment.", "By Löwdin's projections, Sb1's valence shell holds 0.98 s and 1.78 p electrons, of which the p orbital along the axis of Vzz holds 0.60 electrons, and the two across it 0.59 each on average; Sb2's valence shell holds 0.98 s and 1.77 p electrons, of which the p orbital along the axis of Vzz holds 0.60 electrons, and the two across it 0.59 each on average. These counts move charge from anions to cations, so they compare only between sites with like neighbours, and to about 0.03 electron. In our tests an imbalance of under 0.2 electron followed the gradient poorly. In a few test crystals an s electron was worth about −19 mm/s of shift, and a p electron +1.", "The remaining notes are on the crystal's structure and ground state.", "The magnetic order is undecided, since the lowest states are too close to rank with confidence.", "The gap depends on the order: in r²SCAN+U and on the same k-points, another state, with opposed spins and no net moment, has a gap that is 0.16 eV wider.", "The electrons with a U may settle in several states, and this is the lowest that a search found in this cell."]}, "run_times": {"this_property": ["r²SCAN single point, 3 runs (22 atoms, spin-polarised): from 24 s (36 k-points) to 65 s (5×5×5 k-mesh) on 16 vCPUs (AMD EPYC), summing to 2.5 min.", "r²SCAN single point with electric field gradients (22 atoms, 5×5×5 k-mesh, spin-polarised): 54 s on 16 vCPUs (AMD EPYC).", "Together these used 54 vCPU-minutes."]}}